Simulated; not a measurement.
{"formula": "SiBiP", "space_group": "Pc", "property": "band gap", "method": {"name": "HSE06, without phonons or spin–orbit coupling, but for the values that name the coupling", "program": "dft", "known_error": "In our tests HSE06 closed several narrow gaps, of up to 0.3 eV, and an optical one of 0.75 eV. A zero can also be false where the real crystal has a lower symmetry."}, "values": {"band_gap_eV": 0.0, "band_gap_with_spin_orbit_eV": 0.0}, "structure": {"cell": {"a": 7.135, "b": 3.454, "c": 6.045, "beta": 89.67}, "sites": [["Si", "2a", 0, 0.2374, 0], ["Bi", "2a", 0.3803, 0.1828, -0.0052], ["P", "2a", 0.8552, 0.2615, 0.6688]], "relaxed_in": "r²SCAN+rVV10", "starting_structure": "a calculated one from the Alexandria database"}, "ground_state": {"method": "r²SCAN+rVV10", "program": "dft", "energy_above_hull_meV_per_atom": 38, "band_gap_eV": 0.0, "band_gap_with_spin_orbit_eV": 0.0, "magnetic_order": "none"}, "notes_on_the_results": {"notes": ["When HSE06 is made self-consistent with spin–orbit coupling, there is still no gap."]}, "run_times": {"this_property": ["HSE06 single point with band energies (6 atoms, 96 k-points, bands at 9 k-points): 24 s on 16 vCPUs (Intel Xeon).", "r²SCAN+SOC single point with band energies (6 atoms, 168 k-points, with a search for the band edges over many further k-points): 46 s on 16 vCPUs (Intel Xeon).", "HSE06+SOC single point with band energies (6 atoms, 96 k-points, bands at 3 k-points): 5.5 min on 16 vCPUs (Intel Xeon).", "r²SCAN single point, 2 runs (6 atoms): 10 s (60 k-points) and 27 s (560 k-points) on 4 vCPUs (Intel Xeon).", "r²SCAN single point with band energies (6 atoms, 288 k-points, bands at 411 k-points): 17 s on 16 vCPUs (Intel Xeon).", "Together these used 1.9 vCPU-hours."]}}